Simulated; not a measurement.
{"formula": "AuSbS", "space_group": "P2_13", "property": "electric field gradients and quadrupole couplings", "method": {"name": "r²SCAN", "program": "dft", "known_error": "These runs use's own PAW data, which differ from the ground state's."}, "notes": ["The gradients are for atoms at rest. Vzz is the tensor's principal value of largest size. A coupling is the size of eQVzz/h, for the isotope's tabulated quadrupole moment Q (Stone, IAEA, INDC(NDS)-0833, 2021).", "Spin–orbit coupling is left out, which can move the gradients at and beside Au and Sb. In our tests it moved some heavy elements' by next to nothing, and Bi's in Bi₂Se₃ by over half."], "caution": "Some of these results are doubtful; see the notes after them.", "values": {"sites": {"Au": {"Vzz_1e21_V_per_m2": -1.62, "asymmetry": 0.0, "Vzz_axis": "along ⟨111⟩", "isotope": "197Au", "quadrupole_coupling_size_MHz": 21.5, "highest_NQR_line_MHz": 10.7}, "Sb": {"Vzz_1e21_V_per_m2": 16.2, "asymmetry": 0.0, "isotope": "121Sb", "quadrupole_coupling_size_MHz": 213, "highest_NQR_line_MHz": 63.8}, "S": {"Vzz_1e21_V_per_m2": 5.71, "asymmetry": 0.0, "isotope": "33S", "quadrupole_coupling_size_MHz": 9.58, "highest_NQR_line_MHz": 4.79}}}, "structure": {"cell": {"a": 6.512}, "sites": [["Au", "4a", 0.0053, 0.0053, 0.0053], ["Sb", "4a", 0.3836, 0.3836, 0.3836], ["S", "4a", 0.6012, 0.6012, 0.6012]], "relaxed_in": "r²SCAN", "starting_structure": "a calculated one from the Alexandria database"}, "ground_state": {"method": "r²SCAN", "program": "dft", "energy_above_hull_meV_per_atom": 103, "magnetic_order": "none"}, "notes_on_the_results": {"notes": ["Among the atoms of Au, Vzz lies along 4 different directions.", "By Löwdin's projections in the DFT code, Au's d orbitals hold 9.58 electrons, and dxy + dx²−y² − (dxz + dyz)/2 − dz² is −0.01, with z along the axis of Vzz. These counts move charge from anions to cations, so they compare only between sites with like neighbours, and to about 0.03 electron. A positive imbalance makes Vzz more positive, but uneven p orbitals, which aren't counted, often outweigh it.", "The gradient at Au is less sure than the known error says. Those of linear gold(I) were 11 to 38% too small, and those of square-planar gold(III) up to 1.9 mm/s off, most of all where the measured one is near zero.", "At Sb and S, a coarser mesh of k-points may change the gradient by up to a quarter, or by 0.04 × 10²¹ V/m² where it is small."]}, "run_times": {"this_property": ["r²SCAN single point with electric field gradients (12 atoms, 686 k-points): 83 s on 4 vCPUs (Intel Xeon).", "r²SCAN single point with electric field gradients on a coarser k-mesh as a check (12 atoms, 432 k-points): 40 s on 4 vCPUs (Intel Xeon).", "r²SCAN single point (12 atoms, 432 k-points): 62 s on 4 vCPUs (Intel Xeon).", "Together these used 12 vCPU-minutes."]}}